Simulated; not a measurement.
{"formula": "AgPSe", "space_group": "Pnma", "property": "Seebeck coefficient against doping and temperature", "of": {"carriers": "electrons"}, "method": {"name": "Boltzmann equation at a constant relaxation time, on r²SCAN's bands with spin–orbit coupling", "program": "The DFT code and BoltzTraP2 26.3.1", "known_error": "In our tests on six undoped semimetals at 300 K, it had the wrong sign in four, and missed the measured coefficients by 9 to 177 μV/K. In later tests with the DFT code on ScAs and WSi₂, whose bands overlap by over 1 eV, it had the right signs, and missed their small coefficients by up to 7 μV/K. Our only test on a doped crystal whose bands overlap by over 0.1 eV in r²SCAN was Cu₃SbSe₄, which is really a semiconductor, and there it missed measured coefficients by up to 340 μV/K. Our checks add no k-points between the lines that a note describes, so a value can occasionally be off by several times what they show, above all where many bands cross near an edge, as in a supercell."}, "notes": ["Each mass is that of one parabolic band with as many electrons and the same conductivity or Seebeck coefficient. Those are of the electrons alone, and count the undoped crystal's own among them.", "While one sign of carrier conducts, the coefficient depends on how the relaxation time changes with energy, and not on its length. The second set of values has scattering in proportion to the density of states, which in doped crystals missed measurements by more, nearly always falling short, and sometimes had the wrong sign. Among undoped semimetals it had the measured sign in CoSi, NbP, NbAs, TaAs and ScAs, but on r²SCAN's bands not in Fe₂VAl.", "Doping only moves the Fermi level in the static crystal's bands, which is crude at 10²¹ per cm³. Phonon drag and polarons are left out, and whether the crystal can be so doped or so heated isn't calculated.", "The remaining notes are on the crystal's structure and ground state.", "r²SCAN puts Cu's and Ag's filled d levels too high, so such a compound's gap is typically 0.6 to 1.1 eV too narrow, and can close."], "caution": "Some of these results are doubtful; see the notes after them.", "values": {"net_doping_per_cm3": [1e+18, 1e+19, 1e+20, 1e+21], "seebeck_coefficient_microvolt_per_K": {"300 K": [-34, -35, -41, -32], "600 K": [-40, -41, -50, -53], "900 K": [-39, -40, -48, -63]}, "seebeck_coefficient_with_scattering_by_density_of_states_microvolt_per_K": {"300 K": [2, 0, -14, -52], "600 K": [-19, -21, -35, -82], "900 K": [-44, -45, -56, -96]}, "seebeck_coefficient_by_axis_microvolt_per_K": {"a": {"300 K": [26, 26, 20, 33], "600 K": [60, 60, 58, 64], "900 K": [77, 77, 79, 93]}, "b": {"300 K": [-41, -42, -48, -34], "600 K": [-52, -53, -61, -57], "900 K": [-50, -51, -59, -67]}, "c": {"300 K": [9, 9, 11, 20], "600 K": [39, 39, 40, 47], "900 K": [53, 53, 55, 63]}}, "conductivity_over_relaxation_time_1e18_per_ohm_m_s": {"300 K": [25, 25, 27, 62], "600 K": [31, 31, 33, 63], "900 K": [38, 38, 39, 65]}, "conductivity_over_relaxation_time_by_axis_1e18_per_ohm_m_s": {"a": {"300 K": [4.9, 4.8, 4.7, 3.1], "600 K": [5.7, 5.6, 5.3, 3.1], "900 K": [6.2, 6.2, 5.8, 3.2]}, "b": {"300 K": [66, 67, 73, 180], "600 K": [82, 83, 88, 180], "900 K": [100, 100, 110, 190]}, "c": {"300 K": [4.6, 4.6, 4.5, 2.6], "600 K": [4.7, 4.7, 4.5, 2.8], "900 K": [4.8, 4.8, 4.6, 2.9]}}, "undoped_seebeck_coefficient_microvolt_per_K": {"300 K": -34, "600 K": -40, "900 K": -39}, "undoped_seebeck_coefficient_with_scattering_by_density_of_states_microvolt_per_K": {"300 K": 2, "600 K": -19, "900 K": -44}, "undoped_seebeck_coefficient_by_axis_microvolt_per_K": {"a": {"300 K": 26, "600 K": 60, "900 K": 77}, "b": {"300 K": -41, "600 K": -51, "900 K": -50}, "c": {"300 K": 9, "600 K": 39, "900 K": 53}}, "undoped_conductivity_over_relaxation_time_1e18_per_ohm_m_s": {"300 K": 25, "600 K": 31, "900 K": 38}, "undoped_conductivity_over_relaxation_time_by_axis_1e18_per_ohm_m_s": {"a": {"300 K": 4.9, "600 K": 5.7, "900 K": 6.2}, "b": {"300 K": 66, "600 K": 82, "900 K": 100}, "c": {"300 K": 4.6, "600 K": 4.7, "900 K": 4.8}}, "undoped_carriers_of_each_sign_per_cm3": {"300 K": 1.5e+20, "600 K": 2.3e+20, "900 K": 3.2e+20}, "fermi_level_above_the_conduction_band_bottom_eV": {"300 K": [0.07, 0.07, 0.08, 0.21], "600 K": [0.06, 0.06, 0.07, 0.22], "900 K": [0.05, 0.05, 0.07, 0.23]}, "conductivity_mass_in_electron_masses": {"300 K": [0.38, 0.38, 0.38, 0.46], "600 K": [0.42, 0.42, 0.42, 0.47], "900 K": [0.44, 0.44, 0.45, 0.48]}, "seebeck_mass_in_electron_masses": {"300 K": [1.9, 1.9, 1.9, 1.1], "600 K": [1.6, 1.6, 1.5, 1.1], "900 K": [1.3, 1.3, 1.3, 0.99]}, "highest_power_factor_over_relaxation_time_1e10_W_per_m_K2_s": {"300 K": 9.8, "600 K": 20, "900 K": 26}, "doping_at_that_power_factor_per_cm3": {"300 K": 6e+20, "600 K": 7e+20, "900 K": 9e+20}, "seebeck_coefficient_at_that_power_factor_microvolt_per_K": {"300 K": -47, "600 K": -62, "900 K": -65}, "overlap_of_these_bands_eV": 0.14}, "structure": {"cell": {"a": 12.416, "b": 3.653, "c": 6.034}, "sites": [["Ag", "4c", 0.1395, 0.25, 0.0974], ["P", "4c", 0.003, 0.25, 0.38], ["Se", "4c", 0.3391, 0.25, 0.274]], "relaxed_in": "r²SCAN", "starting_structure": "a calculated one from the Alexandria database"}, "ground_state": {"method": "r²SCAN", "program": "dft", "energy_above_hull_meV_per_atom": 62, "magnetic_order": "none"}, "notes_on_the_results": {"notes": ["The undoped crystal's own electrons and holes change the coefficient by 10 μV/K or more up to 10²⁰ per cm³ at 300 K, up to 10²¹ at 600 K and up to 10²¹ at 900 K, and the second set's often at heavier doping and lower temperature too. Those values hang on the overlap, and on giving electrons and holes the same relaxation time. r²SCAN can close a real gap.", "The bands have an overlap of 0.14 eV, against an overlap of 0.14 eV without spin–orbit coupling. A narrow gap or an overlap can change much with the method, and these results with it.", "The sums count the calculated bands' states within 1.2 eV of the band edges, with BoltzTraP2's limit on the Fermi function's argument (fd._FD_XMAX) set to 60. For the second set, our script finds the mean squared velocity at each energy in bins of 0.005 meV, on up to eight randomly shifted k-meshes.", "BoltzTraP2 interpolated the bands from 928 k-points that symmetry leaves distinct, and misses further points near the edges by about 4 meV. The crystal's lattice planes lie up to 12.4 Å apart, so each k-point near a band edge was put on a line of 12 across the zone, at right angles to those planes. As a check, the sums were repeated with lines of half as many, and with a Fourier series that is smoother from one line to the next, and on a coarser mesh of the interpolated bands, each time with other random shifts. That changes the given tables of Seebeck coefficients and conductivities by 2% or less, with a coefficient's size taken as at least 86 μV/K and at most 500.", "If the real crystal has a gap, even HSE06 may leave it too narrow or closed, since the structure was relaxed without one, which can move the bonds that set it.", "The undoped values hang on the overlap, and the coefficient above all on the assumption that electrons and holes have the same relaxation time. At 300 K the two sets disagree even in its sign, so the bands alone don't settle it.", "The values without an axis are for grains of all orientations side by side. It can conduct under 5% as well along a and along c as it does at best, so the coefficient there is of little use, and a few carriers of the other sign can set it.", "The highest power factor is sought among the dopings of 10¹⁷ to 10²¹ per cm³ that give the coefficient the carriers' own sign, and leave the Fermi level within 0.5 eV of the overlap. At 300, 600 and 900 K its coefficient is under 100 μV/K in size, so the carriers' own conduction of heat would leave a poor thermoelectric."]}, "run_times": {"this_property": ["r²SCAN+SOC single point with band energies, 5 runs (12 atoms, 216 k-points): from 31 s (bands at 40 k-points) to 1.7 min (bands at 244 k-points) on 16 vCPUs (AMD EPYC), summing to 4.8 min.", "r²SCAN+SOC single point with band energies, 2 runs (12 atoms, 216 k-points, bands at 169 k-points): 74 s to 2.2 min each on 16 vCPUs (Intel Xeon).", "BoltzTraP2, band interpolation and Boltzmann transport, 4 runs (12 atoms, 9 bands): from 27 s to 52 s (both of those: 928 irreducible k-points) on 4 vCPUs (AMD EPYC), summing to 2.8 min.", "Together these used 2.4 vCPU-hours."]}}